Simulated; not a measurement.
{"what": "Decomposition of MoO2I2 in the gas", "formula": "MoO2I2", "about": "The first step by which one uncharged molecule falls into two, in the gas, which competes with atomic layer deposition. Routes of several steps, chains of radicals, reactions between molecules and those on surfaces weren't searched, and any of them can be far faster. The molecule is a precursor, a co-reactant or a possible by-product of a cycle that deposits a conductor, and may never have been made. Formulas show which atoms are joined, and no multiple bonds.", "method": {"program": "The DFT code, in Gaussian basis sets, with all electrons and scalar relativity (X2C), but for the values that are marked as in plane waves.", "search": "The learned potential OrbMol-v2 searched each species' shapes, conformers and spins. It also ranked the breaking of every bond outside a ring, and the usual eliminations, in which an atom or group moves through a ring of up to six to another that then leaves. It sought the saddles of up to six with low products. DFT followed the loss of each ligand from a metal, and what the potential found likeliest of the rest. Retro-ene steps, those that break two bonds of a ring, and most within one alkyl group weren't searched.", "structures": "The lowest few forms of each low spin, and the saddles, were relaxed in PBE0-D3(BJ), which also gave the harmonic vibrations. That used x2c-TZVPPall on C and H, and the energies' basis on other atoms.", "energies": "Single points on those structures, each with a search for lower electronic states, in x2c-TZVPPall (quadruple zeta from K on) with added diffuse functions, and with no counterpoise correction. Open shells are unrestricted, and so is a singlet where that lowers it. Each species has the spin that is lowest in ωB97M-V, which is the main method, and a saddle has the molecule's. ωB97M(2) is a double hybrid, which can fail badly for a partly filled d shell.", "CCSD(T)": "On restricted Hartree–Fock orbitals, in x2c-TZVPPall, plus MP2's change on going to x2c-QZVPPall with added diffuse functions. Hf to Hg instead have cc-pwCVTZ-PP and cc-pwCVQZ-PP, with core potentials. The valence is correlated, with any shells just under it. It isn't extrapolated to a complete basis.", "plane_waves": "Four functionals that are used on metals' surfaces are shown for comparison, and enter no rate. They are PAW single points on the same structures and spins, with 10 Å or more between periodic images, and cutoffs centred on 510 or 570 eV. RPBE has no dispersion, and optB88-vdW is close kin to rev-vdW-DF2, so their agreement shows little.", "thermal_terms": "An ideal gas of rigid rotors with unscaled harmonic vibrations, in one conformer. The entropy of modes under about 100 cm⁻¹ is damped by Grimme's formula. All the methods share these terms, and the spin–orbit shift.", "charges_and_bond_orders": "Intrinsic charges come from the DFT code's own form of intrinsic atomic orbitals, and bond orders are Wiberg–Mayer indices in similar orbitals.", "rates": "A channel with a saddle has transition-state theory's rate, with no tunnelling. One without is a rough ceiling, as no path was calculated: the equilibrium constant, times the rate at which its products would rejoin at every collision of hard spheres 5 Å across. That ceiling and kT/h cap every channel. A barrier to rejoining, a change of spin or the need to line up can make the real rate lower by powers of ten. Each is then slowed to 100 Pa of N2 by Lindemann and Hinshelwood's formula, with strong collisions and harmonic states. They're forward rates alone, and an error of 10 kJ/mol changes one 8-fold at 300 °C. The shared entropies' error can be tenfold too, and isn't in the spread."}, "check_against_measurements": "On 30 measured transition metals' bond enthalpies (nearly all to F, Cl or methyl, and none of them to Zr or Hf), ωB97M-V is off by a mean of 18 kJ/mol (4.8%), and passes the marks that were set beforehand. On 19 measured enthalpies of splitting dimers (halides of Li, Na, K, Al, Ga, In, Sn and Fe, and Al2Me6), ωB97M-V is off by a mean of 5 kJ/mol (3.1%), and passes the marks that were set beforehand. Its cases on iron's chlorides hadn't all given a value. Those had too few cases like this molecule's fastest channel to check it. Against 5 measured rates of silanes' and aluminium alkyls' eliminations at high pressure, the rates were off by a mean factor of 18.1 in ωB97M-V, 19.8 in PBE0-D3(BJ) and 86.0 in r²SCAN-D4. As free-energy barriers, in ωB97M-V, 8 differences between them of over 0.2 eV (0.68 on average) were 29% off, and 100% had the right sign. So ωB97M-V missed our pass mark (tenfold, with differences under 50% off and 85% right in sign). No transition metal's rate was checked, nor the slowing at low pressure.", "searched": {"starts_of_the_molecule": 20, "channels_ranked_by_the_learned_potential": 4, "saddles_sought": 0, "saddles_that_it_found": 0}, "doubts": ["Some of these results are doubtful; see the notes after them."], "channels": [{"reaction": "MoO2I2 → MoO2I + I", "how": "a ligand leaves the metal", "products_less_the_molecule": {"enthalpy_at_298_K_kJ_per_mol": {"ωB97M-V": 255.1, "PBE0-D3(BJ)": 281.4, "r²SCAN-D4": 292.5, "ωB97M(2)": 288.6, "CCSD(T)": 279.7}, "agreement": "They agree on its sign, and span 37 kJ/mol, or 15% of ωB97M-V's.", "the_same_in_plane_waves": {"rev-vdW-DF2": 298.9, "r²SCAN+rVV10": 295.6, "optB88-vdW": 296.1, "RPBE": 266.2}, "spin–orbit_shift_within_those_kJ_per_mol (self-consistent two-component PBE0's)": -30.8, "PBE0-D3(BJ)_entropy_at_298_K_and_1_bar_J_per_mol_K": 147}, "ceiling_on_the_forward_rate_at_300_°C": {"log10_per_s_in_100_Pa_of_N2": {"ωB97M-V": -8.4, "PBE0-D3(BJ)": -10.5, "r²SCAN-D4": -11.4, "ωB97M(2)": -11.0, "CCSD(T)": -10.3}, "in_ωB97M-V": {"at_high_pressure": {"log10_per_s": -5.9, "Arrhenius_energy_kJ_per_mol": 254, "log10_of_the_prefactor_per_s": 17.2}, "log10_of_the_share_of_10_Pa_of_this_reactant_that_this_step_alone_would_split_at_equilibrium": -5.8}}}, {"reaction": "MoO2I2 → MoOI2 + O", "how": "a ligand leaves the metal", "products_less_the_molecule": {"enthalpy_at_298_K_kJ_per_mol": {"ωB97M-V": 553.7, "PBE0-D3(BJ)": 566.0, "r²SCAN-D4": 618.9, "ωB97M(2)": 605.9, "CCSD(T)": 585.9}, "agreement": "They agree on its sign, and span 65 kJ/mol, or 12% of ωB97M-V's.", "the_same_in_plane_waves": {"rev-vdW-DF2": 670.6, "r²SCAN+rVV10": 623.7, "optB88-vdW": 659.7, "RPBE": 618.8}, "spin–orbit_shift_within_those_kJ_per_mol (self-consistent two-component PBE0's)": -0.4, "PBE0-D3(BJ)_entropy_at_298_K_and_1_bar_J_per_mol_K": 158}, "ceiling_on_the_forward_rate_at_300_°C": {"log10_per_s_in_100_Pa_of_N2": {"ωB97M-V": -32.9, "PBE0-D3(BJ)": -34.0, "r²SCAN-D4": -38.6, "ωB97M(2)": -37.5, "CCSD(T)": -35.7}, "in_ωB97M-V": {"at_high_pressure": {"log10_per_s": -32.3, "Arrhenius_energy_kJ_per_mol": 551, "log10_of_the_prefactor_per_s": 18.0}, "log10_of_the_share_of_10_Pa_of_this_reactant_that_this_step_alone_would_split_at_equilibrium": -19.1}}}], "oligomers": {"Mo2O4I4 → 2 MoO2I2": {"enthalpy_at_298_K_kJ_per_mol": {"ωB97M-V": 25.7, "PBE0-D3(BJ)": 29.9, "r²SCAN-D4": 24.2, "ωB97M(2)": 29.6, "CCSD(T)": 31.8}, "agreement": "They agree on its sign, and span 8 kJ/mol, or 29% of ωB97M-V's.", "the_same_in_plane_waves": {"rev-vdW-DF2": 18.7, "r²SCAN+rVV10": 26.9, "optB88-vdW": 25.6, "RPBE": -20.3}, "spin–orbit_shift_within_those_kJ_per_mol (self-consistent two-component PBE0's)": 0.5, "PBE0-D3(BJ)_entropy_at_298_K_and_1_bar_J_per_mol_K": 180}, "log10_of_the_share_of_formula_units_that_are_single_in_10_Pa": {"100 °C": {"ωB97M-V": 0.0, "PBE0-D3(BJ)": 0.0, "r²SCAN-D4": 0.0, "ωB97M(2)": 0.0, "CCSD(T)": 0.0}, "200 °C": {"ωB97M-V": 0.0, "PBE0-D3(BJ)": 0.0, "r²SCAN-D4": 0.0, "ωB97M(2)": 0.0, "CCSD(T)": 0.0}, "300 °C": {"ωB97M-V": 0.0, "PBE0-D3(BJ)": 0.0, "r²SCAN-D4": 0.0, "ωB97M(2)": 0.0, "CCSD(T)": 0.0}, "400 °C": {"ωB97M-V": 0.0, "PBE0-D3(BJ)": 0.0, "r²SCAN-D4": 0.0, "ωB97M(2)": 0.0, "CCSD(T)": 0.0}}}, "these_channels_together": {"conditions": "10 Pa of the vapour in 100 Pa of N2. In ωB97M-V at 300 °C the fastest is MoO2I2 → MoO2I + I, which has only a ceiling. Each channel is weighted by the share of the formula units that are in its reactant.", "fastest_of_them_at_300_°C": "the same in every method", "log10_of_the_ceiling_on_the_forward_rate_per_s": {"100 °C": {"ωB97M-V": -19.9, "PBE0-D3(BJ)": -23.3, "r²SCAN-D4": -24.7, "ωB97M(2)": -24.2, "CCSD(T)": -23.0}, "200 °C": {"ωB97M-V": -12.8, "PBE0-D3(BJ)": -15.4, "r²SCAN-D4": -16.6, "ωB97M(2)": -16.1, "CCSD(T)": -15.3}, "300 °C": {"ωB97M-V": -8.4, "PBE0-D3(BJ)": -10.5, "r²SCAN-D4": -11.4, "ωB97M(2)": -11.0, "CCSD(T)": -10.3}, "400 °C": {"ωB97M-V": -5.3, "PBE0-D3(BJ)": -7.0, "r²SCAN-D4": -7.8, "ωB97M(2)": -7.5, "CCSD(T)": -6.9}}, "spread_across_methods_in_powers_of_ten": {"100 °C": 4.8, "200 °C": 3.7, "300 °C": 3.0, "400 °C": 2.5}, "°C_at_which_the_ceiling_on_the_forward_rate_reaches_0.01_per_s": {"ωB97M-V": 565, "PBE0-D3(BJ)": 645, "r²SCAN-D4": 685, "ωB97M(2)": 670, "CCSD(T)": 640}, "°C_at_which_MoO2I2 → MoO2I + I_alone_would_split_1%_of_10_Pa_of_its_reactant_at_equilibrium": {"ωB97M-V": 575, "PBE0-D3(BJ)": 660, "r²SCAN-D4": 700, "ωB97M(2)": 685, "CCSD(T)": 655}}, "species": [{"species": "MoO2I2", "spin_in_ωB97M-V": "singlet", "in_PBE0-D3(BJ)": {"ligands": [{"ligand": "I", "count": 2, "distances_Å": {"Mo–I": [2.599]}, "summed_bond_order": 0.93, "intrinsic_charge_e": -0.23}, {"ligand": "O", "count": 2, "distances_Å": {"Mo–O": [1.662]}, "summed_bond_order": 1.87, "intrinsic_charge_e": -0.46}], "centre's_charge_e": {"intrinsic": 1.37, "Bader": 2.2}, "dipole_moment_D": 1.8, "highest_filled_level_eV": -8.28, "orbital_gap_eV": 4.35, "zero_point_energy_kJ_per_mol": 21.2, "entropy_at_298_K_J_per_mol_K": 374, "atoms_Å": "Mo 0.000 0.000 0.000; I 1.027 1.196 -2.066; I -2.593 0.174 0.010; O 0.446 -1.601 -0.010; O 0.605 0.681 1.390"}}, {"species": "Mo2O4I4", "spin_in_ωB97M-V": "singlet", "in_PBE0-D3(BJ)": {"ligands": [{"ligand": "I", "count": 4, "distances_Å": {"Mo–I": [2.597]}, "summed_bond_order": 0.93, "intrinsic_charge_e": -0.21}, {"ligand": "O", "count": 2, "distances_Å": {"Mo–O": [1.673]}, "summed_bond_order": 1.79, "intrinsic_charge_e": -0.5}, {"ligand": "O", "count": 2, "distances_Å": {"Mo–O": [1.658]}, "summed_bond_order": 1.9, "intrinsic_charge_e": -0.44}], "distances_from_the_first_centre_to_the_others_Å": [4.026], "first_centre's_charge_e": {"intrinsic": 1.36, "Bader": 2.21}, "atoms_Å": "Mo 0.000 0.000 0.000; I 1.245 -1.444 -1.764; I -1.600 1.798 -0.976; O -0.817 -0.982 1.080; O 1.160 0.807 0.869; Mo -3.041 -2.617 -0.325; I -1.419 -4.408 0.628; I -4.294 -1.203 1.458; O -2.239 -1.620 -1.401; O -4.197 -3.428 -1.194"}}, {"species": "MoO2I", "spin_in_ωB97M-V": "doublet", "spins_relaxed_in_DFT": ["doublet"], "in_PBE0-D3(BJ)": {"ligands": [{"ligand": "I", "count": 1, "distances_Å": {"Mo–I": [2.606]}, "summed_bond_order": 0.92, "intrinsic_charge_e": -0.31}, {"ligand": "O", "count": 2, "distances_Å": {"Mo–O": [1.671]}, "summed_bond_order": 1.92, "intrinsic_charge_e": -0.51}], "centre's_charge_e": {"intrinsic": 1.32, "Bader": 2.02}, "atoms_Å": "Mo 0.000 0.000 0.000; I -2.339 -0.131 1.142; O 0.625 -1.417 -0.630; O 1.173 0.916 0.761"}}, {"species": "I", "spin_in_ωB97M-V": "doublet"}, {"species": "MoOI2", "spin_in_ωB97M-V": "triplet", "spins_relaxed_in_DFT": ["singlet", "triplet"], "other_low_spins'_electronic_energies_over_it_kJ_per_mol": {"broken-symmetry singlet": {"ωB97M-V": 27.2, "PBE0-D3(BJ)": 26.9, "r²SCAN-D4": 16.5, "ωB97M(2)": 28.3}}, "in_PBE0-D3(BJ)": {"ligands": [{"ligand": "I", "count": 2, "distances_Å": {"Mo–I": [2.612]}, "summed_bond_order": 0.92, "intrinsic_charge_e": -0.33}, {"ligand": "O", "count": 1, "distances_Å": {"Mo–O": [1.639]}, "summed_bond_order": 2.08, "intrinsic_charge_e": -0.4}], "centre's_charge_e": {"intrinsic": 1.07, "Bader": 1.63}, "atoms_Å": "Mo 0.000 0.000 0.000; I 1.978 0.888 -1.457; I 0.034 -2.425 0.972; O -1.280 0.977 0.307"}}, {"species": "O", "spin_in_ωB97M-V": "triplet", "other_low_spins'_electronic_energies_over_it_kJ_per_mol": {"broken-symmetry singlet": {"ωB97M-V": 85.8, "PBE0-D3(BJ)": 72.3, "r²SCAN-D4": 61.5, "ωB97M(2)": 87.5}}}], "relaxed_again_in_plane_waves": {"method": "From the same search, relaxed in rev-vdW-DF2 with the spin held, and with vibrations by finite differences. Its entropy is harmonic, at 1 bar, with softer modes raised to 50 cm⁻¹.", "species": [{"species": "MoO2I2", "in_rev-vdW-DF2": {"spin": "singlet", "entropy_at_298_K_J_per_mol_K": 381, "wavenumbers_cm⁻¹_(imaginary_as_negative)": "59 134 173 176 201 301 354 961 987"}}, {"species": "Mo2O4I4", "in_rev-vdW-DF2": {"spin": "singlet", "entropy_at_298_K_J_per_mol_K": 599, "wavenumbers_cm⁻¹_(imaginary_as_negative)": "16 16 23 24 40 48 60 64 110 172 178 184 186 186 197 214 300 307 348 367 929 929 982 984"}}]}, "notes_on_the_results": {"doubts": ["ωB97M-V's energy of MoO2I2 → MoOI2 + O is 32 kJ/mol below CCSD(T)'s 592 (both electronic), so the main value is unsure."]}, "run_times": ["search over shapes, conformers and spins, with the learned potential OrbMol-v2, 4 runs (4 to 10 atoms): 14 to 69 s each on 4 vCPUs (AMD EPYC, Intel Xeon).", "rev-vdW-DF2 relaxations and vibrations in plane waves, in the DFT code (5 atoms): 460 s on 8 vCPUs (AMD EPYC).", "single points in four functionals in plane waves, in the DFT code, 6 runs (1 to 5 atoms): 57 to 297 s each on 8 vCPUs (AMD EPYC).", "rev-vdW-DF2 relaxations and vibrations in plane waves, in the DFT code (10 atoms): 1,611 s on 16 vCPUs (AMD EPYC).", "single points in four functionals in plane waves, in the DFT code, 2 runs (10 atoms): 89 s each on 16 vCPUs (AMD EPYC).", "PBE0-D3(BJ) relaxations and vibrations, in the DFT code, 5 runs (1 to 5 atoms): 7 to 4,671 s each on 4 vCPUs (AMD EPYC).", "single points in four functionals, with PBE0's charges and bond orders, in the DFT code, 7 runs (1 to 5 atoms): 4 to 339 s each on 4 vCPUs (AMD EPYC).", "survey of the ways to fall apart, with the learned potential OrbMol-v2 (5 atoms): 16 s on 4 vCPUs (AMD EPYC).", "PBE0 single points without and with spin–orbit coupling, in the DFT code, 5 runs (1 to 5 atoms): 5 to 59 s each on 4 vCPUs (AMD EPYC).", "CCSD(T) in a triple-zeta basis, and MP2 in a quadruple-zeta one, in the DFT code, 2 runs (4 to 5 atoms): 34 to 145 s each on 16 vCPUs (AMD EPYC).", "PBE0-D3(BJ) relaxations and vibrations, in the DFT code (10 atoms): 1,032 s on 16 vCPUs (AMD EPYC).", "single points in four functionals, with PBE0's charges and bond orders, in the DFT code (10 atoms): 136 s on 16 vCPUs (AMD EPYC).", "PBE0 single points without and with spin–orbit coupling, in the DFT code (10 atoms): 34 s on 8 vCPUs (AMD EPYC).", "CCSD(T) in a triple-zeta basis, and MP2 in a quadruple-zeta one, in the DFT code (10 atoms): 44 s on one H200.", "CCSD(T) in a triple-zeta basis, and MP2 in a quadruple-zeta one, in the DFT code (4 atoms): 168 s on 8 vCPUs (AMD EPYC).", "CCSD(T) in a triple-zeta basis, and MP2 in a quadruple-zeta one, in the DFT code, 2 runs (1 atoms): 3 to 5 s each on 4 vCPUs (AMD EPYC)."]}